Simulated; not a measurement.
{"formula": "KFeTiS3", "space_group": "Cmcm", "property": "magnetic ground state among collinear orders", "method": {"name": "r²SCAN", "program": "dft", "known_error": "On insulators without a U in our tests, it told rightly whether a magnet has a net moment or is an antiferromagnet in 124 of 135, missed measured ordered moments by 0.4 μB on average, and gave an order to 9 of 22 that really have none. Its competing phases and elements may have used any of our builds. Put on one zero, their energies agreed within 0.13 meV per atom in nine of ten, but about one magnetic run in fifty ended in another state."}, "notes": ["The moments are spins alone, and a site's is that within a sphere whose radius is about 0.4 of its atom's shortest bond.", "A label such as S2 counts that element's sites, in the structure's order.", "r²SCAN's large moments can open a gap in a chalcogenide or pnictide of Fe, Co or Ni that is really a metal, as FeSe is, though a real gap may also be over twice as wide.", "r²SCAN puts the magnetic metals Cr, Fe and Co too low in energy beside many of their compounds, so this crystal's energy above the hull may be too high."], "caution": "Some of these results are doubtful; see the notes after them.", "structure": {"cell": {"a": 3.615, "b": 14.346, "c": 9.49}, "sites": [["K", "4c", 0, 0.2533, 0.25], ["Fe", "4c", 0, 0.5284, 0.25], ["Ti", "4a", 0, 0, 0], ["S", "4c", 0, 0.9335, 0.25], ["S", "8f", 0, 0.3847, 0.5532]], "relaxed_in": "r²SCAN", "starting_structure": "a calculated one from the Alexandria database"}, "values": {"magnetic_order": "antiferromagnetic", "kind_of_order_is_decided_in_this_method": true, "net_moment_μB_per_formula_unit": 0.0, "site_moments_μB": {"Fe": [3.02, -3.02], "S2": [0.07, -0.07]}, "list_of_orders": [{"order": "parallel spins on Fe with Ti opposed", "energy_meV_per_magnetic_atom": 0}, {"order": "spins opposed in none of the Fe–Fe pairs at 3.63 Å, none at 4.84 Å and all at 7.43 Å", "energy_meV_per_magnetic_atom": 0.3}, {"order": "the ground state's order (spins opposed in all of the Fe–Fe pairs at 3.63 Å, all at 4.84 Å and half at 7.43 Å)", "energy_meV_per_magnetic_atom": 10.6}, {"order": "spins opposed in half of the Fe–Fe pairs at 3.63 Å, none at 4.84 Å and 3/4 at 7.43 Å", "energy_meV_per_magnetic_atom": 131}]}, "ground_state": {"method": "r²SCAN", "program": "dft", "energy_above_hull_meV_per_atom": 3}, "notes_on_the_results": {"notes": ["By their coarse meshes of k-points, the list's energies can be several meV off.", "Spins are opposed in all of the Fe–Fe pairs at 3.62 Å and in all at 4.81 Å. The spins form alternating (112) layers, 2.8 Å apart.", "This is the lowest state found from 14 collinear starts. The list's distances and energies, per Fe, are from rougher runs with fewer k-points, on the structure relaxed from parallel spins. With the two compared states relaxed and with the full k-points, this state lies 4.5 meV per Fe below the state whose large Fe spins are parallel. The list leaves out further states, from +131 up."]}}